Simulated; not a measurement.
{"formula": "Nb2RhPt", "space_group": "I4/mmm", "property": "plasma frequency and Fermi velocity", "method": {"name": "r²SCAN", "program": "The DFT code and BoltzTraP2 26.3.1", "known_error": "In our tests on 28 metals, its plasma frequencies missed the measured ones by 13% in the median and were mostly too high, most of all in the magnets Fe and FeSn, at 1.7 and 2.6 times the measured."}, "notes": ["BoltzTraP2 interpolated the bands from 301 irreducible k-points. The sums over the Fermi surface are at 300 K, without spin–orbit coupling. The plasma frequency is Drude's, unscreened. All electrons are taken to have one mean free path λ, which isn't calculated. Correlations that make electrons heavier are left out."], "structure": {"cell": {"a": 3.987, "c": 7.99}, "sites": [["Nb", "4d", 0, 0.5, 0.25], ["Rh", "2a", 0, 0, 0], ["Pt", "2b", 0, 0, 0.5]], "relaxed_in": "r²SCAN", "starting_structure": "a calculated one from the Alexandria database"}, "values": {"plasma_frequency_eV": 7.1, "rms_fermi_velocity_1e5_m_per_s": 6.49, "resistivity_times_mean_free_path_1e-16_ohm_m2": 6.82, "lowest_plasma_frequency_eV": 6.97, "highest_plasma_frequency_eV": 7.36, "resistivity_times_mean_free_path_along_best_axis_1e-16_ohm_m2": 6.7, "resistivity_times_mean_free_path_along_worst_axis_1e-16_ohm_m2": 6.89}, "ground_state": {"method": "r²SCAN", "program": "dft", "energy_above_hull_meV_per_atom": 0, "magnetic_order": "none"}, "notes_on_the_results": {"notes": ["The plasma frequency is 6.97 eV in the ab plane and 7.36 along c, with a root mean square of 7.10. On their own k-mesh, these sums have 0.73 states per eV and atom at the Fermi level.", "The resistivity times λ is 6.89 × 10⁻¹⁶ Ω m² in the ab plane and 6.70 along c, with a harmonic mean of 6.82."]}, "run_times": {"this_property": ["r²SCAN single point with band energies, 3 runs (4 atoms, 800 k-points): from 8 s (bands at 105 k-points) to 12 s (bands at 320 k-points) on 4 vCPUs (AMD EPYC), summing to 31 s.", "BoltzTraP2, band interpolation and Boltzmann transport, 2 runs (4 atoms, 4 bands): 11 s (301 irreducible k-points) and 14 s (105 irreducible k-points) on 4 vCPUs (AMD EPYC).", "Together these used 3.7 vCPU-minutes."]}}